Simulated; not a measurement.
{"formula": "LaCuS2", "space_group": "P2_1/c", "property": "quasiparticle band gap", "method": {"name": "G₀W₀ from r²SCAN with the DFT code's correction for the incomplete basis and the self-energy's off-diagonal terms, without phonons or spin–orbit coupling, but for the values that name the coupling", "program": "The DFT code, with the basis correction and the off-diagonal terms from", "known_error": "In our tests on 40 compounds of Cu, G₀W₀ from r²SCAN with the basis correction and the self-energy's diagonal alone missed 26 measured band gaps by 0.3 eV on average (by 14% in the median) and by 0.8 at worst, and was too wide in 6 and too narrow in 20. It lay from 0.19 eV below to 0.78 eV above the 14 measured optical gaps, which excitons can lower, and differed from them by 7% in the median. Spin–orbit coupling was included in those tests."}, "notes": ["For the gap with spin–orbit coupling, each band edge is moved as the coupling moves it in r²SCAN.", "The remaining notes are on the crystal's structure and ground state.", "A real form can lie above another if it is made at high pressure or temperature. DFT can also misrank two forms, as r²SCAN puts rutile above anatase, and hcp Co above bcc."], "caution": "The crystal's structure or ground state is in some doubt; see the notes after the results.", "values": {"band_gap_eV": 2.24, "gap_type": "direct", "valence_top_at": "Γ", "conduction_bottom_at": "Γ", "least_direct_gap_eV": 2.24, "numerical_error_eV": 0.25, "quasiparticle_weight_at_valence_top": 0.72, "quasiparticle_weight_at_conduction_bottom": 0.78, "gap_between_the_same_states_in_r²SCAN_eV": 1.53, "gap_between_the_same_states_with_bare_exchange_eV": 9.7, "band_gap_with_spin_orbit_eV": 2.24, "least_direct_gap_with_spin_orbit_eV": 2.24}, "structure": {"cell": {"a": 6.618, "b": 7.311, "c": 6.929, "beta": 98.05}, "sites": [["La", "4e", 0.1898, 0.0534, 0.301], ["Cu", "4e", 0.4258, 0.6608, 0.4496], ["S", "4e", 0.092, 0.7261, 0.4984], ["S", "4e", 0.4156, 0.1173, 0.725]], "relaxed_in": "r²SCAN", "starting_structure": "a measured one from the Crystallography Open Database"}, "ground_state": {"method": "r²SCAN", "program": "dft", "energy_above_hull_meV_per_atom": 12, "band_gap_eV": 1.53, "magnetic_order": "none"}, "notes_on_the_results": {"notes": ["On 16 k-points, with the screening and the empty bands cut off at 100 eV, G₀W₀'s gap is an unconverged 1.90 eV between the two states that form the edges with the basis correction, but before the bands mix. Extrapolating the mesh, from 8 and 16 points, changes that by +0.01 eV. The DFT code's own correction for the incomplete basis, taken from two further runs on that finer mesh, one without it and one with it and with the program's own choice of bands and screening cutoff, changes it by +0.37 eV. The self-energy's off-diagonal terms, which let the bands mix, are from one more run on that mesh, with more bands, and change the gap by −0.03 eV. The numerical error is about ±0.25 eV, mostly from the basis. The basis's share of that error isn't measured for this crystal, but is taken as 40% of the correction, and at least 0.25 eV. That of the mixing is taken as 1% of the gap.", "r²SCAN can mix the empty f levels of La with the d levels, which the off-diagonal terms can undo.", "The weights Z, the gaps between the same states and any remark on the bands' order are for the states before they mix.", "The compact d and f levels of Cu and La converge very slowly with the basis in GW, so where they form a band edge, the gap rests on the DFT code's correction for that basis, and may be off by a few tenths of an eV.", "Spin–orbit coupling changes r²SCAN's gap by under 0.02 eV.", "The quasiparticle equation is linearised, but for the off-diagonal terms' effect, which is the difference between its roots with and without them. The weights Z are from the runs without the basis correction.", "The DFT code gives the quasiparticle levels and their correction for the basis, and our own scripts extrapolate them in k-points and interpolate them onto a denser mesh of k-points.", "The remaining notes are on the crystal's structure and ground state.", "The crystal lies 12 meV per atom above another structure of this formula, one from our own calculations in space group Pnma."]}, "run_times": {"this_property": ["G₀W₀@r²SCAN quasiparticle energies with their ground state (16 atoms, 8 k-points, 838 bands, 100 eV screening cutoff): 81 s on 4 vCPUs (AMD EPYC).", "G₀W₀@r²SCAN quasiparticle energies with their ground state (16 atoms, 16 k-points, 838 bands, 100 eV screening cutoff): 50 s on 16 vCPUs (AMD EPYC).", "r²SCAN single point with band energies (16 atoms, 36 k-points, bands at 4 k-points): 12 s on 4 vCPUs (AMD EPYC).", "G₀W₀@r²SCAN quasiparticle energies without the basis correction, with their ground state (16 atoms, 16 k-points, 838 bands, 100 eV screening cutoff): 4.9 min on 4 vCPUs (Intel Xeon).", "G₀W₀@r²SCAN quasiparticle energies with the basis correction, with their ground state (16 atoms, 16 k-points, 562 bands, 101 eV screening cutoff): 4.8 min on 4 vCPUs (Intel Xeon).", "G₀W₀@r²SCAN quasiparticle energies with the basis correction and off-diagonal terms, with their ground state (16 atoms, 16 k-points, 680 bands, 101 eV screening cutoff): 8.9 min on 4 vCPUs (Intel Xeon).", "r²SCAN+SOC single point with band energies (16 atoms, 36 k-points, with a search for the band edges over many further k-points): 27 s on 16 vCPUs (AMD EPYC).", "Together these used 1.7 vCPU-hours."]}}